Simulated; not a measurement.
{"material": "A free film of rutile (P4₂/mnm) GeO2 with (101) faces, 6 layers of cations thick, in a 2×1 cell, at its crystal's own lattice, with 1 × (NH3 taken up) on each face of the cell", "series": ["A free film of a compound in the phase rutile (P4₂/mnm) with (101) faces, 6 layers of cations thick, in a 2×1 cell, at its crystal's own lattice, with 1 × (NH3 taken up) on each face of the cell. What changes is the compound.", "A free film of rutile (P4₂/mnm) GeO2 with (101) faces, 6 layers of cations thick, in a 2×1 cell, at its crystal's own lattice, with both faces ended alike. What changes is the ending.", "A free film of rutile (P4₂/mnm) GeO2 with (101) faces, 6 layers of cations thick, in a 2×1 cell, at its crystal's own lattice, with n × (NH3 taken up) on each face of the cell. What changes is the number n."], "method": "Plane-wave PAW DFT in VASP 6.6.1, with static nuclei and a 600 eV cutoff, on a neutral periodic film of Ge24O48H6N2 with 14 Å of vacuum and a dipole correction. It was cut from the crystal's r²SCAN+rVV10 structure (indexed on a cell of 4.404, 4.404 and 2.875 Å at 90.0°, 90.0° and 90.0°), with a face of 8.808 × 5.259 Å at 90.0°. Energies are on a 1×3 k-mesh that is shifted off Γ. Levels are on a 2×4 one with Γ, which can miss a band's edge, and so are HSE06's energies, as differences from r²SCAN+rVV10's. One-shot HSE06 is HSE06's energy and levels on r²SCAN+rVV10's orbitals, without self-consistency. There is no vibrational energy, substrate or electrode. The learned potential PET-MAD, with an electrostatic term of ours, relaxed 483 arrangements of a face on 1 cut of the crystal, with the inside held, and then 48 whole films. It also relaxed 1 start made from the forms that like films take at another thickness or strain, in a smaller cell or in a like compound. With steps from PET-MAD, r²SCAN+rVV10 relaxed 3 structures, and this is the lowest that keeps the phase. The others ended +0.14 and +0.15 eV from it. No larger cell was searched, and no other phase unless this film or a like one fell into it. Its cations were cut only as they can be in the face's smallest cell. Every atom was free, with no symmetry. The other functionals' values are single points on that structure and on its crystal's. By our own marks, a film keeps its phase if at most a twentieth of its middle layers' bonds break, as few are new, and as vectors they lie within 0.35 Å of the crystal's on average. A bond that moves by over 1.2 Å counts as broken.", "known_errors": ["r²SCAN+rVV10's adsorption energies of water, with no vibrations, against 10 heats measured on oxides' powders: 39% off on average (our mark is 25%), and 10 are too large in size; the changes between them are 59% off (mark 50%), and 26 of 33 go the right way. This missed our marks.", "r²SCAN+rVV10's adsorption energies of water and ammonia, with no vibrations, against 6 from thermal desorption off single faces of TiO2 and MgO: 24% off on average (our mark is 25%), and 5 are too large in size; the changes between them are 40% off (mark 50%), and 6 of 6 go the right way. This met our marks.", "r²SCAN+rVV10's surface energies with water, against 7 measured on powders: 62% off on average (our mark is 25%), and 0 are too large in size; the changes between them are 92% off (mark 50%), and 13 of 17 go the right way. This missed our marks.", "The crystals' ionisation energies in HSE06, one-shot or self-consistent, against 9 from photoemission on oxides and GaN: 7% off on average (our mark is 10%), and 3 are too large in size; the changes between them are 71% off (mark 50%), and 24 of 27 go the right way. This missed our marks.", "A search with twice the effort, from another seed, found a lower form, by over 0.02 J/m², in 3 of 34 films with an ending or moved ions that keep their phase. The largest gain was 0.09 J/m², or 8% of their mean surface energy.", "The records give the forms so found, but a film with no such start may have missed as much.", "With hydrogen on the faces, the levels depend on which of several nearly tied arrangements is lowest. In 33 of our first 94 watered films with several forms, those within 0.1 eV of each other differed by over 0.5 eV in the vacuum's step, and by up to 1.9 eV, or 30% of an ionisation energy.", "In PBEsol, Quantum ESPRESSO's energies for each area differ from VASP's by 1.1% on average, in 82 of our bare films.", "On average over the 15 of our bare GeO2 films that had both, one-shot HSE06 differs from self-consistent HSE06 by 0.5% in the energy for each area, +0.01 eV (+0.1%) in the ionisation energy and -0.02 eV (-0.6%) in the gap."], "thickness_at_the_crystal's_density_nm": 1.44, "r²SCAN+rVV10_phase": "Of the 72 bonds that its middle has as cut, it has broken 0, and it has made 0 new. As vectors they lie 0.03 Å from the crystal's. The coordination there is 6.0. So it keeps its phase.", "energies": {"about": "The film's energy over that of its crystal and the gases, for the area of its two faces, so it's their mean. The cell takes up 2 NH3, as free molecules at 0 K.", "surface_energy_J_per_m2": {"r²SCAN+rVV10": 1.392, "r²SCAN": 1.192, "PBEsol": 1.016, "LDA": 1.178, "one-shot HSE06": 1.122, "spread_as_percent_of_the_main_value": 27}, "the_compound's_usual_phase": "rutile (P4₂/mnm)", "the_film's_energy_over_that_phase's_crystal_and_the_gases_meV_per_cation": {"r²SCAN+rVV10": 335.4, "r²SCAN": 287.2, "PBEsol": 244.9, "LDA": 283.8, "one-shot HSE06": 270.4}, "coverage": "2.16 × (NH3 taken up) per nm²", "energy_of_the_change_from_the_bare_film_eV": {"for": "each (NH3 taken up)", "r²SCAN+rVV10": -1.944, "r²SCAN": -1.733, "PBEsol": -1.709, "LDA": -2.215, "one-shot HSE06": -1.388, "methods_agree_on_the_sign": "yes"}}, "r²SCAN+rVV10_stress": {"about": "The film's stress beyond its crystal's, as the mean of its two faces. It's positive where a face would shrink, and x is along the cell's first axis.", "surface_stress_N_per_m": {"xx": 2.3, "yy": 2.96, "xy": 0.27}}, "levels_eV": {"the_top's_vacuum_over_the_bottom's": {"r²SCAN+rVV10": 0.0, "r²SCAN": 0.0, "PBEsol": 0.0, "LDA": 0.0}, "about_the_edges": "Against the vacuum beside each face. The film's own edges are its last filled and first empty levels, wherever in the film they lie. The crystal's edges are those of the bulk, placed by the mean potential at the middle layers' cations, so they leave out surface states and confinement.", "the_film's_own_edges": {"r²SCAN+rVV10": {"top": {"ionisation_energy": 5.95, "electron_affinity": 4.04}, "bottom": {"ionisation_energy": 5.95, "electron_affinity": 4.04}, "gap": 1.91}, "one-shot HSE06": {"top": {"ionisation_energy": 6.84, "electron_affinity": 3.73}, "bottom": {"ionisation_energy": 6.84, "electron_affinity": 3.73}, "gap": 3.11}}, "the_crystal's_edges": {"r²SCAN+rVV10": {"top": {"ionisation_energy": 6.08, "electron_affinity": 3.61}, "bottom": {"ionisation_energy": 6.08, "electron_affinity": 3.61}, "gap": 2.46}, "one-shot HSE06": {"top": {"ionisation_energy": 6.97, "electron_affinity": 3.29}, "bottom": {"ionisation_energy": 6.97, "electron_affinity": 3.29}, "gap": 3.68}}, "change_in_the_crystal's_ionisation_energy_from_the_bare_film_as_the_faces'_mean": {"r²SCAN+rVV10": -1.67, "one-shot HSE06": -1.68, "methods_agree_on_the_sign": "yes"}}, "r²SCAN+rVV10_structure": {"about": "Coordinations are Hoppe's effective ones, with their weighted bond lengths. An anion's charge is Bader's, with its hydrogens'. A face's anions are those down to 1.2 Å under its outer layer of cations.", "space_group_within_0.05_A": "P-1", "its_cut_leaves_two_like_faces": true, "the_crystal": {"coordination": 6.0, "bond_A": 1.887, "bader_charge_e": 2.59, "anions": ["8 O on 3 cations at 1.89 Å, -1.30 e"]}, "layers_of_cations_from_the_top": {"coordination": [4.9, 6.0, 6.0, 6.0, 6.0, 4.9], "bond_A": [1.87, 1.888, 1.888, 1.888, 1.888, 1.87], "bader_charge_e": [2.47, 2.59, 2.59, 2.59, 2.59, 2.47]}, "spacings_between_them_A": [2.369, 2.422, 2.403, 2.422, 2.37], "their_changes_from_the_crystal's_percent": [-1.6, 0.6, -0.2, 0.6, -1.6], "each_face's_anions_and_any_foreign_ones_inside": {"top": ["1 NH3 on 1 cation at 1.99 Å, +0.18 e", "4 O on 2 cations at 1.82 Å, -1.24 e", "4 O on 3 cations at 1.96 Å, -1.26 e"], "bottom": ["1 NH3 on 1 cation at 1.99 Å, +0.18 e", "4 O on 2 cations at 1.82 Å, -1.24 e", "4 O on 3 cations at 1.96 Å, -1.26 e"]}, "cell_A": [[8.808, 0.0, 0.0], [0.0, 5.259, 0.0], [0.0, 0.0, 30.8]], "fractional_positions": {"H": "0.4581 0.8342 0.7721; 0.4070 0.1360 0.7692; 0.2927 0.9100 0.7462; 0.2084 0.5711 0.2537; 0.0939 0.3456 0.2307; 0.0429 0.6475 0.2279", "N": "0.4038 0.9660 0.7537; 0.0972 0.5154 0.2463", "O": "0.6697 0.7734 0.7221; 0.6077 0.2817 0.7215; 0.0992 0.2652 0.7215; 0.1500 0.7646 0.7209; 0.4040 0.7016 0.6745; 0.3460 0.2095 0.6733; 0.8525 0.2074 0.6731; 0.9071 0.7062 0.6729; 0.5982 0.9765 0.6418; 0.6545 0.4776 0.6393; 0.1020 0.9726 0.6386; 0.1494 0.4735 0.6382; 0.4046 0.4044 0.5937; 0.3493 0.9019 0.5935; 0.8466 0.9016 0.5935; 0.9023 0.4002 0.5930; 0.5961 0.6785 0.5634; 0.6539 0.1758 0.5634; 0.1564 0.1770 0.5627; 0.0955 0.6772 0.5624; 0.4047 0.1047 0.5156; 0.3469 0.6036 0.5156; 0.8470 0.6033 0.5154; 0.9036 0.1024 0.5153; 0.5976 0.3787 0.4847; 0.6542 0.8778 0.4845; 0.1543 0.8775 0.4844; 0.0964 0.3764 0.4844; 0.4056 0.8038 0.4375; 0.3447 0.3040 0.4372; 0.8472 0.3052 0.4366; 0.9050 0.8026 0.4366; 0.5988 0.0808 0.4069; 0.6545 0.5794 0.4065; 0.1518 0.5790 0.4065; 0.0966 0.0766 0.4063; 0.3517 0.0075 0.3617; 0.3991 0.5083 0.3614; 0.8467 0.0034 0.3607; 0.9029 0.5046 0.3582; 0.5941 0.7747 0.3271; 0.6487 0.2734 0.3269; 0.1551 0.2715 0.3267; 0.0972 0.7795 0.3254; 0.3511 0.7163 0.2790; 0.4020 0.2157 0.2785; 0.8935 0.1994 0.2785; 0.8316 0.7076 0.2779", "Ge": "0.5256 0.9930 0.6995; 0.7316 0.5000 0.6938; 0.0228 0.9980 0.6926; 0.2257 0.4919 0.6923; 0.4966 0.6916 0.6188; 0.7527 0.1859 0.6179; 0.2582 0.1882 0.6172; 0.9953 0.6877 0.6165; 0.5025 0.3923 0.5393; 0.7481 0.8897 0.5390; 0.2498 0.8904 0.5389; 0.0017 0.3882 0.5388; 0.4994 0.0929 0.4612; 0.2514 0.5906 0.4611; 0.7531 0.5914 0.4610; 0.9986 0.0887 0.4606; 0.5058 0.7933 0.3835; 0.2430 0.2928 0.3827; 0.7485 0.2951 0.3820; 0.0045 0.7894 0.3811; 0.2755 0.9891 0.3076; 0.4783 0.4829 0.3074; 0.7697 0.9811 0.3061; 0.9757 0.4881 0.3005"}}, "run_times": ["a crystal's r²SCAN+rVV10 relaxation in VASP, with steps from PET-MAD (6 atoms): 347 s on 16 vCPUs (AMD EPYC).", "a search of the faces with the learned potential PET-MAD, 5 runs (36 to 80 atoms): 97 to 323 s each on 16 vCPUs (AMD EPYC, Intel Xeon).", "a film's r²SCAN+rVV10 relaxation in VASP, with steps from PET-MAD, 3 runs (36 atoms): 451 to 1,092 s each on 16 vCPUs (Intel Xeon).", "a film's r²SCAN+rVV10 relaxation in VASP, with steps from PET-MAD, 3 runs (80 atoms): 880 to 2,329 s each on 32 vCPUs (AMD EPYC, Intel Xeon).", "relaxations with the learned potential PET-MAD, 3 runs (36 to 80 atoms): 34 to 37 s each on 8 vCPUs (AMD EPYC, Intel Xeon).", "a film's single points in VASP, in r²SCAN+rVV10, r²SCAN, PBEsol and the LDA, with Bader's charges by critic2 (80 atoms): 3,930 s on 32 vCPUs (AMD EPYC).", "a film's one-shot HSE06 single point in VASP, after one in r²SCAN+rVV10 (80 atoms): 2,610 s on 32 vCPUs (AMD EPYC).", "a crystal's single points in VASP, in r²SCAN+rVV10, r²SCAN, PBEsol and the LDA, with Bader's charges by critic2, 2 runs (6 to 12 atoms): 152 to 303 s each on 8 vCPUs (AMD EPYC, Intel Xeon).", "a crystal's one-shot HSE06 single point in VASP, after one in r²SCAN+rVV10, 3 runs (6 to 12 atoms): 217 to 763 s each on 16 vCPUs (AMD EPYC, Intel Xeon).", "a crystal's single points in VASP, in r²SCAN+rVV10, r²SCAN, PBEsol and the LDA, with Bader's charges by critic2 (6 atoms): 267 s on 16 vCPUs (AMD EPYC).", "a film's single points in VASP, in r²SCAN+rVV10, r²SCAN, PBEsol and the LDA, with Bader's charges by critic2 (36 atoms): 723 s on 16 vCPUs (Intel Xeon).", "a film's one-shot HSE06 single point in VASP, after one in r²SCAN+rVV10 (36 atoms): 1,632 s on 16 vCPUs (AMD EPYC).", "a molecule's r²SCAN+rVV10 relaxation in VASP, and its single points in the other functionals (4 atoms): 344 s on 16 vCPUs (Intel Xeon)."]}